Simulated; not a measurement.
{"film": "amorphous In–Ga–Zn oxide (In:Ga:Zn = 2:2:1)", "defect": "one added H", "method": "Plane-wave PAW DFT in VASP 6.6.1, with the potentials In_d, Ga_d_GW, Zn, O and H, at 450 eV, in a periodic amorphous cell of about 72 metal atoms, made self-consistent at the one k-point (¼, ¼, ¼). Each run begins with a rough one in PBEsol, which in a charged cell gives a BRMIX warning, as it starts from neutral atoms. Every run is a single point at a structure that r²SCAN relaxed in our DFT code, in a cell that a learned potential had quenched. A defect's structure is a minimum from a search about one site. It needn't be the lowest there, nor its charge the stable one. The cell has one defect for about 100 O, and a uniform background cancels any charge. Its O are matched to the perfect film's by the least movement, which also names any vacant site, and a distance from the defect is from the nearest of that site and its H. r²SCAN and LAK are meta-GGAs, and HSE06 is a screened hybrid. A shift is a core electron's binding energy, as XPS sees it, less its element's mean in the perfect cell. An initial-state shift has no hole, and is that of the depth of r²SCAN's 1s level, for the metals too. A shift with the hole comes from the cost in total energy of taking an electron from one atom's O 1s, In 3d, Ga 2p or Zn 2p shell and out of the cell, while the valence electrons relax, without spin, and the atoms and the other core electrons are held. That cost less the 1s level's depth is set against its mean over eight O, or two atoms of that metal, drawn at random from the perfect cell, and the difference is added to the initial-state shift. A defect's cell is aligned with the perfect one on the levels of the half of the atoms that lie furthest from the defect. The atoms described are any hydroxyl's O, the nearest metal to any H on metal and, where electrons are trapped, the nearby metal or pair of metals whose spheres gain most s electrons in r²SCAN. Beside an H, those must also match the metals that hold the electrons in our DFT code. If that leaves no O or no metal, the most changed one is added, which is that within 4 Å whose 1s level the defect moves most, up or down. In, Ga and Zn count as bonded to O within 2.65, 2.35 and 2.5 Å, and to H within 2.45, 2.2 and 2.25, and H to O within 1.3.", "film's_making": "The film is modelled by 8 cubic, periodic and stoichiometric cells of 168 atoms, with no surface and no hydrogen of their own. A learned potential cooled each from a melt, at 10 K/ps from 1,900 to 700 K, at no pressure. r²SCAN relaxed the cells to zero pressure, though a cube keeps a shear stress of about 1 GPa, and aged them: it put a vacancy (neutral, and +2) or a proton at each O, or a hydride beside each metal atom, relaxed, undid that and relaxed again, and kept any form that was over 0.04 eV lower with no O–O or metal–metal bond. A wider search can still find lower ones. A sputtered or ALD film isn't made so, and its structure may differ.", "known_errors": "An initial-state shift can have the wrong sign beside a defect: in our first 450 or so defects, r²SCAN's hole added 0.4 to 1.0 eV at a hydroxyl, and took 0.3 to 1.0 eV from a metal with trapped electrons, 0.2 ± 0.1 from a hydride's metal and 0.1 ± 0.2 from an O beside a vacancy. Beside a charged defect that was alone, with no free carriers, the shifts would be roughly 0.2 eV higher for each positive charge and lower for each negative one, which can be 100% of them, and that isn't added. The few drawn atoms leave the zero of the shifts with a hole unsure by about 0.04 eV, or 8% of a shift of 0.5 eV. In five defects' cells, a cutoff of 600 eV or four k-points moved r²SCAN's shifts by at most 0.01 eV, or 2% of their mean size. Between gases, such shifts were within about 5% of those of PySCF with all electrons, though each metal had only two or three gases. No larger cell was tried, and no second code has repeated a film.", "lab_check": "Against hydroxyls' measured O 1s shifts in eight crystalline hydroxides and oxyhydroxides, r²SCAN's were 14% (0.16 eV) off on average, mostly too small, which passes our bar of 25%. LAK's and HSE06's were 12% off. In amorphous InGaZnO₄, ZnGa₂O₄ and ZnAl₂O₄, seven separations of O 1s from a metal's line, less the same in that metal's own oxide, were 92% (0.23 eV) off in r²SCAN, which misses that bar, though the sources themselves scatter by 0.1 to 0.3 eV. The shifts of metal–metal bonds in GaSe and InSe had the right sign and were 33% too small, but are too few for a test. No shift at a vacancy or a hydride was checked.", "series": "XPS shifts: added H atoms in amorphous In–Ga–Zn oxide (In:Ga:Zn = 2:2:1)", "cell": {"name": "cell 4, site 126", "atoms_with_no_defect": "In28 Ga28 Zn14 O98", "side_Å": 13.07, "film's_density_g/cm³": 5.88}, "charge": "−1", "hydrogen_is": "a hydroxyl", "atoms_within_4_Å_of_the_defect_or_described_below,_by_their_numbers_in_this_cell,_xyz_in_Å": "H 168: 0.00 0.00 0.00; O 149: 0.27 -0.60 -0.72; O 157: -1.40 0.42 1.42; Ga 50: 2.04 -1.22 -0.82; In 9: -0.73 -2.55 -0.42; O 90: -1.98 -2.07 1.07; O 126: -0.36 2.98 0.63; O 122: -2.59 0.52 -1.73; Ga 39: -1.14 2.07 2.10; O 93: 3.03 -0.68 0.61; In 18: -3.15 -0.44 0.15; O 143: 1.42 -3.00 -0.79; Ga 44: -1.98 -0.82 2.71; O 150: 1.41 -0.56 3.31; O 85: 2.94 2.41 0.78; O 164: -1.25 -2.62 -2.58; O 70: 3.00 -1.13 -2.37; In 0: 2.81 2.75 -1.41", "about_this_form": ["A wider search in r²SCAN has since found a lower form at this site and charge.", "In r²SCAN this form's highest filled level lies over the conduction edge or within 0.3 eV of it, so in a larger cell the band may take its electrons.", "Its H is bonded as at charge +1, and metals nearby trap the two further electrons. Except in Ga-rich films with no In, such forms nearly always lie over their site's form at +1 in HSE06, even with the Fermi level at the conduction edge.", "The film doesn't go back once this defect is undone, so its changes include a lasting rearrangement."], "atoms": [{"line": "O 1s of atom 149", "is": "a hydroxyl's O", "neighbours_(and_how_many_O_each_metal_has)": "Ga at 1.87 Å (4 O), In at 2.21 Å (5 O); H at 0.978 Å", "from_the_defect_Å": 0.98, "in_the_perfect_film": "Ga at 1.84 Å (4 O), In at 2.09 Å (5 O), In at 2.17 Å (5 O)", "moved_from_there_Å": 0.32, "initial-state_shift_in_r²SCAN_eV": 0.82, "of_which_the_change_from_the_perfect_film_eV": 0.54, "shift_with_the_hole_eV": {"r²SCAN": 1.57, "LAK": 1.68, "HSE06": 1.62}}, {"line": "In 3d of atom 0", "is": "a metal with a share of the trapped electrons", "neighbours": "O at 2.22, 2.23 and 2.26 Å; nearest metal Ga at 2.85 Å", "from_the_defect_Å": 4.18, "in_the_perfect_film": "O at 2.08, 2.09, 2.12, 2.23 and 2.33 Å; nearest metal Ga at 3.07 Å", "moved_from_there_Å": 3.83, "s_electrons_gained_in_r²SCAN": 0.31, "initial-state_shift_in_r²SCAN_eV": 0.06, "of_which_the_change_from_the_perfect_film_eV": -0.34, "shift_with_the_hole_eV": {"r²SCAN": -0.63, "LAK": -0.59, "HSE06": -0.7}}], "other_atoms_within_4_Å": {"columns": "the atom (and its neighbours), its distance from the defect in Å, its initial-state shift in r²SCAN, and the change in that from the perfect film, in eV", "rows": ["O 157 (InGa2) 2.04 -0.35 -0.57", "Ga 50 (4 O) 2.51 0.47 0.16", "In 9 (5 O) 2.68 0.20 0.00", "O 90 (In2Ga) 3.06 -0.56 -0.45", "O 126 (InGa2, was In2Ga) 3.07 0.05 0.46", "O 122 (In2Ga) 3.16 -0.26 -0.09", "Ga 39 (4 O) 3.16 -0.28 -0.39", "O 93 (InGa2) 3.17 0.23 -0.03", "In 18 (6 O, was 5 O) 3.18 -0.28 -0.22", "O 143 (In2Ga2) 3.41 0.60 -0.10", "Ga 44 (5 O, was 4 O) 3.45 -0.31 -0.39", "O 150 (In2Ga, was In3Ga) 3.64 -0.49 -0.75", "O 85 (In2Ga) 3.88 0.04 -0.22", "O 164 (In2GaZn, was InGaZn) 3.89 0.48 0.09", "O 70 (In2Ga) 3.98 0.55 -0.04"]}, "initial-state_shifts_in_r²SCAN_of_the_cell's_97_O_other_than_a_hydroxyl's": {"mean_change_from_the_perfect_film_of_the_10_within_4_Å_eV": -0.17, "greatest_eV": {"here": 0.75, "at_the_same_sites_in_the_perfect_film": 0.83}, "number_over_+0.8_eV": {"here": 0, "at_the_same_sites_in_the_perfect_film": 1}}, "rough_addition_to_the_shifts_beside_the_defect_if_it_were_alone,_with_no_background_or_free_carriers,_as_a_point_charge_in_the_film's_calculated_static_permittivity_eV": -0.21, "mean_seconds_for_one_hole_on_16_vCPUs,_with_the_last_two_starting_from_r²SCAN's_orbitals": {"the start in PBEsol": 238, "r²SCAN": 434, "LAK": 520, "HSE06": 2482}, "run_times": ["r²SCAN ground state, with core levels and field gradients, in VASP, 2 runs (168 to 169 atoms): 411 to 670 s each on 16 vCPUs (AMD EPYC).", "single points with a core hole in r²SCAN, then LAK, then HSE06, in VASP, 2 runs (169 atoms): 3,385 to 3,965 s each on 16 vCPUs (AMD EPYC).", "LAK ground state, with core levels and field gradients, in VASP (169 atoms): 621 s on 16 vCPUs (Intel Xeon).", "HSE06 ground state, with core levels and field gradients, in VASP (169 atoms): 2,397 s on 16 vCPUs (AMD EPYC)."]}